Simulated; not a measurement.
{"formula": "Sc5Co2Au", "space_group": "I4/mcm", "property": "relaxed structure and formation energy", "method": {"name": "r²SCAN", "program": "our DFT code", "known_error": "On alloys and other crystals with few anions or none in our tests, it missed measured formation enthalpies by 0.05 eV per atom and volumes by 1.5% on average. Its competing phases and elements may have used any of our builds. Put on one zero, their energies agreed within 0.13 meV per atom in nine of ten, but about one magnetic run in fifty ended in another state."}, "notes": ["A learned potential took the relaxation's first steps, and DFT finished it. No distortion of lower symmetry was looked for, except any that an order of spins or orbitals brings, so the crystal may be unstable against one.", "The values with spin–orbit coupling rest on a further run, with no atom moved. All the others leave it out. In our tests on six compounds, our DFT code and VASP differed by 0.01 eV per atom on average in the coupling's effect on the formation energy.", "The hull is built from a list of measured and predicted phases of these elements, in the same method. Most of those were relaxed by a learned potential and then loosely by DFT, which in a few left the potential's cell as it was.", "In our tests the cohesive energies of 22 transition metals missed by 0.4 eV per atom on average, and a compound carries its elements' errors in proportion.", "The states at the Fermi level are averaged over about 0.1 eV.", "A label such as Sc1 counts that element's sites, in the structure's order.", "The formation energy is relative to hcp Sc (ferromagnetic in r²SCAN, unlike the real metal; the moments lower that metal by about 40 meV per Sc atom), ferromagnetic fcc Co (lower in r²SCAN than its usual form) and fcc Au.", "Our list of phases has no other structure of this formula, so none was compared.", "r²SCAN puts the magnetic metals Cr, Fe and Co too low in energy beside many of their compounds, so one that has been made can seem unstable, most of all where that element is among its competing phases. In our tests, the formation energies of CoSb, Co₂P, Zr₂Co, HfCo₂, FeGe, FeSi and Cr₃Si lay about 0.1 to 0.2 eV per atom above measured ones, but those of Pt's alloys with Cr or Fe (CrPt₃, FePt, FePt₃ and Fe₃Pt) lay about as far below."], "values": {"formation_energy_eV_per_atom": -0.356, "energy_above_hull_meV_per_atom": 60, "cohesive_energy_eV_per_atom": 4.48, "band_gap_eV": 0.0, "states_at_fermi_level_per_eV_per_atom": 0.63, "unenhanced_sommerfeld_coefficient_mJ_per_K2_per_mol_of_atoms": 1.47, "density_g_per_cm3": 5.93, "volume_Å3_per_atom": 18.9, "magnetic_order": "none", "formation_energy_with_spin_orbit_eV_per_atom": -0.374, "band_gap_with_spin_orbit_eV": 0.0, "states_at_fermi_level_with_spin_orbit_per_eV_per_atom": 0.64, "dimensions_of_bonding": 3, "is_polar": false, "nearest_neighbours_Å": {"Co–Co": 2.33, "Sc–Co": 2.68, "Sc–Au": 2.92}, "neighbours": {"Sc1": "4 Co at 2.73 Å, 8 Sc at 3.09 Å and 2 Au at 3.22 Å", "Sc2": "3 Co (1 at 2.68 and 2 at 2.70 Å), 2 Au at 2.92 Å and 9 Sc at 3.09 to 3.59 Å", "Co": "1 Co at 2.33 Å and 8 Sc (2 at 2.68, 4 at 2.70 and 2 at 2.73 Å)", "Au": "10 Sc (8 at 2.92 and 2 at 3.22 Å)"}, "lowest_mixture_of_other_formulas": [{"formula": "ScCo", "space_group": "Pm-3m", "share_of_atoms": 0.5, "formation_energy_eV_per_atom": -0.295, "structure_is_from": "the Materials Project"}, {"formula": "Sc2Au", "space_group": "Pnma", "share_of_atoms": 0.375, "formation_energy_eV_per_atom": -0.715, "structure_is_from": "the Materials Project"}, {"formula": "Sc", "share_of_atoms": 0.125}], "energy_above_that_mixture_meV_per_atom": 60}, "structure": {"cell": {"a": 6.855, "c": 12.868}, "sites": [["Sc", "4c", 0, 0, 0], ["Sc", "16l", 0.1729, 0.6729, 0.1378], ["Co", "8h", 0.3798, 0.8798, 0], ["Au", "4a", 0, 0, 0.25]], "relaxed_in": "r²SCAN", "before_relaxation": {"source": "a calculated one from the Alexandria database", "space_group": "I4/mcm", "cell": {"a": 6.957, "c": 12.584}, "sites": [["Sc", "4c", 0, 0, 0], ["Sc", "16l", 0.1653, 0.6653, 0.1369], ["Co", "8h", 0.3693, 0.8693, 0], ["Au", "4a", 0, 0, 0.25]]}}, "notes_on_the_results": {"notes": ["No lower state came from starting with parallel or opposed spins. The first, coarse run had moments, which died in the relaxation."]}, "run_times": {"relaxation_and_ground_state": ["The learned potential PET-OMat, first guess at the structure, which DFT may not use (16 atoms): 13 s on 4 vCPUs (AMD EPYC).", "Our DFT code, r²SCAN single point, 7 runs (16 atoms): from 16 s (147 k-points, light settings) to 72 s (147 k-points, spin-polarised, light settings) on 4 vCPUs (AMD EPYC), summing to 5.0 min.", "Our DFT code, r²SCAN single point, 5 runs (spin-polarised, light settings): from 23 s (16 atoms, 147 k-points) to 61 s (32 atoms, 72 k-points) on 16 vCPUs (AMD EPYC), summing to 3.5 min.", "Our DFT code, r²SCAN relaxation, 2 runs (16 atoms, 147 k-points, spin-polarised, 7 steps): 45 to 54 s each on 16 vCPUs (AMD EPYC).", "Our DFT code, r²SCAN single point with band energies (16 atoms, 147 k-points, bands at 90 k-points): 16 s on 16 vCPUs (AMD EPYC).", "Our DFT code, r²SCAN single point with density of states (16 atoms, 75 k-points, 600-point k-mesh for the density of states): 12 s on 16 vCPUs (AMD EPYC).", "Our DFT code, r²SCAN+SOC single point with density of states (16 atoms, 75 k-points, 600-point k-mesh for the density of states): 44 s on 16 vCPUs (AMD EPYC).", "Together these used 2.0 vCPU-hours."]}}